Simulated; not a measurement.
{"formula": "EuMn2O3", "space_group": "P-3m1", "property": "electric field gradients and quadrupole couplings", "method": {"name": "r²SCAN+U (U = 1.7 eV on Mn)", "program": "dft", "known_error": "In our tests on 74 crystals, none a known magnet or with a U, 83 quadrupole couplings lay typically 10% from the measured ones, but small ones can be far off, and in four salts with nearly degenerate d orbitals Fe's Mössbauer splittings were mostly 1.6 to 3 times too large."}, "notes": ["The gradients are for atoms at rest. Vzz is the tensor's principal value of largest size. A coupling is the size of eQVzz/h, for the isotope's tabulated quadrupole moment Q (Stone, IAEA, INDC(NDS)-0833, 2021). A site's number counts its element's sites in the structure's order.", "Spin–orbit coupling is left out, which can move the gradients at and beside Eu. In our tests it moved some heavy elements' by next to nothing, and Bi's in Bi₂Se₃ by over half.", "We haven't compared a gradient at Eu with measurement, so the known error doesn't cover it.", "The gradients are those of the magnetic state, whose order, uneven filling of the orbitals or slight distortion can give a site a gradient or an asymmetry that the structure's symmetry forbids. Where it makes a site's atoms differ, the largest is given. An NQR line leaves out the hyperfine field of that order, which would split it.", "The remaining notes are on the crystal's structure and ground state.", "r²SCAN can make the volume of a compound of divalent Eu 5% too small.", "r²SCAN+U can choose the wrong magnetic order, or give one to a crystal that really has none."], "caution": "Some of these results are doubtful; see the notes after them.", "structure": {"cell": {"a": 3.3, "c": 7.956}, "sites": [["Eu", "1a", 0, 0, 0], ["Mn", "2d", "1/3", "2/3", 0.3469], ["O", "1b", 0, 0, 0.5], ["O", "2d", "1/3", "2/3", 0.807]], "relaxed_in": "r²SCAN+U (U = 1.7 eV on Mn)", "starting_structure": "a calculated one from the Open Quantum Materials Database"}, "values": {"sites": {"Eu": {"Vzz_1e21_V_per_m2": -16.3, "asymmetry": 0.0, "isotope": "151Eu", "quadrupole_coupling_size_MHz": 355, "highest_NQR_line_MHz": 107}, "Mn": {"Vzz_1e21_V_per_m2": 1.59, "asymmetry": 0.0, "Vzz_axis": "along c", "isotope": "55Mn", "quadrupole_coupling_size_MHz": 12.7, "highest_NQR_line_MHz": 3.8}, "O1": {"Vzz_1e21_V_per_m2": -1.95, "asymmetry": 0.0, "isotope": "17O", "quadrupole_coupling_size_MHz": 1.21, "highest_NQR_line_MHz": 0.362}, "O2": {"Vzz_1e21_V_per_m2": -0.51, "asymmetry": 0.0, "isotope": "17O", "quadrupole_coupling_size_MHz": 0.319, "highest_NQR_line_MHz": 0.096}}}, "ground_state": {"method": "r²SCAN+U", "program": "dft", "energy_above_hull_meV_per_atom": 100, "magnetic_order": "antiferromagnetic"}, "notes_on_the_results": {"notes": ["By Löwdin's projections, Mn's d orbitals hold 5.27 electrons, and dxy + dx²−y² − (dxz + dyz)/2 − dz² is +0.01, with z along the axis of Vzz. These counts move charge from anions to cations, so they compare only between sites with like neighbours, and to about 0.03 electron. A positive imbalance makes Vzz more positive, but uneven p orbitals, which aren't counted, often outweigh it.", "At Eu, O1 and O2, a coarser mesh of k-points may change the gradient by up to a quarter, or by 0.04 × 10²¹ V/m² where it is small.", "The remaining notes are on the crystal's structure and ground state.", "Another structure of this formula, one built by analogy in space group Immm, lies 33 meV per atom below the crystal.", "The lowest calculated mixture of competing phases rests on the fitted energy of Mn, with which that metal's compounds are usually off by 0.1 eV for each of its atoms, and seldom by over 0.3. Alloys and other metal-rich compounds of Mn are left out in r²SCAN+U, and one of them might lower the mixture.", "The electrons with a U may settle in several states, and this is the lowest that a search found in this cell.", "r²SCAN puts europium's filled 4f states too high, which often closes a gap. In that functional the crystal's electrons nearly fill whole bands, so the real one may well be a semiconductor."]}, "run_times": {"this_property": ["r²SCAN+U single point with electric field gradients, 2 runs (12 atoms, spin-polarised): 70 s (1,444 k-points) and 75 s (900 k-points) on 16 vCPUs (Intel Xeon).", "r²SCAN+U single point (12 atoms, 900 k-points, spin-polarised): 91 s on 16 vCPUs (Intel Xeon).", "Together these used 63 vCPU-minutes."]}}